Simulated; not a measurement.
{"formula": "HfTa2Se6", "space_group": "C2/m", "property": "Bader charges", "method": {"name": "r²SCAN+rVV10, with Bader's analysis of the density", "program": "our DFT code", "known_error": "In our tests on over 100 crystals, our DFT code's and VASP's mean charges of an element differed by 0.01 e in the median, and by about 0.3 e at most, in perchlorates, where our DFT code's match a calculation with all the electrons."}, "notes": ["Sites are numbered by element in the order of the structure's list, and are given only where an element's atoms differ by 0.05 e or more.", "A Bader charge is not an oxidation state: in a salt it's usually smaller, and in an alloy it also counts how the atoms share the space.", "Our own script averages the atoms' charges, and gives any maximum of the density on a bond between two like atoms of a non-metal or metalloid to those atoms.", "Electrons between the atoms, as in an electride, count as an atom's unless the density has a maximum there.", "The values leave out spin–orbit coupling."], "values": {"mean_charges_e": {"Hf": 2.0, "Ta": 1.74, "Se": -0.91}, "charges_of_unlike_sites_e": {"Se1": -0.92, "Se2": -0.86, "Se3": -0.97}, "mean_basin_volumes_Å3": {"Hf": 12.8, "Ta": 13.7, "Se": 27.9}}, "structure": {"cell": {"a": 13.954, "b": 3.566, "c": 8.814, "beta": 109.02}, "sites": [["Hf", "2a", 0, 0, 0], ["Ta", "4i", 0.3271, 0, 0.6555], ["Se", "4i", 0.0311, 0, 0.3143], ["Se", "4i", 0.3105, 0, 0.3565], ["Se", "4i", 0.3554, 0, 0.9669]], "relaxed_in": "r²SCAN+rVV10", "starting_structure": "a calculated one, made by putting other elements into a structure from the Materials Project or the Crystallography Open Database and relaxing it with the learned potential PET-OMat"}, "ground_state": {"method": "r²SCAN+rVV10", "program": "our DFT code", "energy_above_hull_meV_per_atom": 41, "magnetic_order": "none"}, "run_times": {"this_property": ["Our DFT code, r²SCAN+rVV10 single point with Bader charges (9 atoms, 480 k-points): 14 s on 16 vCPUs (AMD EPYC)."]}}